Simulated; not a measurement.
{"material": "amorphous SiO₂/largely crystalline HfO₂ with an oxide layer of 75% Ge and 25% Dy", "family": "dipole layers between amorphous silica and largely crystalline hafnia", "design": {"dopant": "Dy", "codopant": "Ge", "share": 75}, "added_cations_1e14_per_cm2": {"Dy": 1.81, "Ge": 5.44}, "method": "Learned potentials made this structure. NEP89 quenched the two films, and PET-MAD relaxed them, and then, with every mass set to 25 u, melted the middle of the stack at 5000 K, held it at 3200 K for 4.5 ps, cooled it to 1400 K in 9 ps and then to 100 K, and relaxed it. r²SCAN in our DFT code at 500 eV (PAW, Γ point, dipole correction) then relaxed it for up to 12 steps, towards 0.12 eV/Å. Atoms tagged 0 stayed where the potentials put them, and those tagged 2 moved as one body. The undoped stacks' and crystalline oxides' values were calculated beforehand in our DFT code, with the same PAW files. A threshold shift is the vacuum step of a blank, which is the same stack with a layer of HfO₂, less this stack's. The learned potential is poor for open 4f shells, so it melted Y in place of Dy, and only the DFT relaxation tells the two apart. There Dy is trivalent, with its 4f electrons held in the core, so their levels are left out of the gap.", "check_against_measurements": "This method missed its check: for six elements, differences between mean shifts were 0.32 V off, where 0.25 was allowed and predicting no change gives 0.44. That supports a large change's direction, and not its size. The other quantities are unchecked. Measured with Dy alone, in other stacks: about −0.25 V from a 1 nm cap, of which an unknown share reached the interface (Van Elshocht et al., Journal of Vacuum Science and Technology B 27, 209, 2009). No measured shift was compared for Ge.", "limits": "There is no silicon channel, gate metal or fixed charge, and the layer was put at the interface by hand. The potentials have no explicit long-range electrostatics. PET-MAD's energies favour large dipoles more than r²SCAN's do, so it probably exaggerates differences between layers. The slab's free faces can set its gap. The melt's height is fixed by an assumed volume for each oxide, which the added thickness mostly repeats.", "note": "This is one small glass. Its step scatters from glass to glass by 0.6 to 1.2 V, depending on the layer, so only the mean of many is a prediction. A state's shares are as our DFT code divides it among the atoms, and another division would give other shares.", "caution": "Some of these results are doubtful; see the notes after them.", "zero_of_the_shifts": "The blank only adds HfO₂ to HfO₂, which should shift nothing, yet its vacuum step lies 0.26 ± 0.05 V from that of the stack with no layer, for an unknown cause. So the zero of these shifts is unsure by about that much, and those from the blank were mostly more negative than the measured ones. This layer's mean shift is negative from the blank and positive from the stack with no layer, so the calculation doesn't show which way it moves a threshold.", "threshold_shift_of_all_cells_V": {"mean": -0.14, "standard_error": 0.072, "cells": 127, "mean_from_the_stack_with_no_layer": 0.128}, "r2SCAN": {"vacuum_step_hafnia_less_silica_eV": -0.659, "slab_gap_eV": 4.006, "highest_filled_state_shares": {"O": 0.95, "Si": 0.0, "Hf": 0.05, "Ge": 0.0, "Dy": 0.0}, "lowest_empty_state_shares": {"O": 0.61, "Si": 0.06, "Hf": 0.03, "Ge": 0.28, "Dy": 0.02}, "threshold_shift_V": -0.631, "largest_force_left_eV_per_angstrom": 0.047, "dopants": {"Dy": {"effective_coordination_number": 4.85, "oxygen_bond_angstrom": 2.259, "share_of_its_oxygens_on_Si": 0.42, "share_of_its_oxygens_on_Hf": 0.42}, "Ge": {"effective_coordination_number": 4.39, "oxygen_bond_angstrom": 1.789, "share_of_its_oxygens_on_Si": 0.33, "share_of_its_oxygens_on_Hf": 0.48}}, "Si_O_Si_bridges": 42, "oxygens_on_one_Si": 12, "O_O_bonds": 0}, "structure_from_the_learned_potentials": {"cell_angstrom": [10.5, 10.5, 29.0], "elements": "O Si O Si O O O Si Si Si Si O O O O O O O Si O O O O O O O O Si Si O O O Si Si Si Si O O O O O Si O Si Si O O Si O O O Si Si Si O O Si O O O O O O O O O O Si Si O O Si O O O Hf Hf O O O O Hf Hf O O Hf O O O Hf Hf O Hf O O O O O O Hf Hf Hf O Hf Hf O O O O O O O O O Hf Hf Hf O O O O Hf Hf O O O Hf O O Hf O Hf Hf O Hf O O O O Hf O O O O Ge O Dy O Ge O O O O O O O O Ge Dy O Ge O Ge O Ge O O", "tags": "00011100100010000111001100100010110000110000111000011111110011111011111012211122112222122111112111222211121111111112222122222211112121212212222211111111111111111111111", "positions_angstrom": [[5.39, 8.342, 5.824], [2.246, 3.444, 5.907], [2.34, 6.485, 7.891], [0.956, 2.021, 13.542], [8.853, 5.9, 10.132], [6.255, 9.839, 12.723], [1.194, 2.421, 5.19], [0.856, 8.887, 6.406], [8.987, 4.411, 9.481], [4.861, 2.137, 6.522], [2.404, 6.354, 6.262], [0.125, 1.775, 7.515], [9.666, 8.634, 10.217], [1.341, 10.381, 5.968], [5.27, 7.155, 8.139], [6.27, 3.005, 6.534], [5.158, 4.375, 8.382], [3.748, 3.13, 10.457], [2.263, 2.861, 11.032], [5.425, 5.38, 14.822], [3.773, 2.955, 5.615], [7.704, 4.504, 8.418], [8.779, 10.377, 13.135], [3.804, 6.176, 11.204], [3.962, 6.274, 5.894], [1.108, 8.76, 8.003], [2.678, 8.179, 9.936], [6.443, 4.4, 7.387], [5.823, 9.786, 6.437], [7.312, 9.922, 5.848], [7.838, 10.394, 10.595], [1.628, 7.661, 5.667], [6.302, 4.113, 14.281], [7.012, 3.035, 11.403], [0.986, 2.712, 8.495], [5.941, 8.342, 8.995], [6.418, 5.698, 6.394], [5.719, 9.681, 8.066], [2.127, 1.984, 12.376], [1.596, 2.853, 14.819], [4.353, 1.982, 8.073], [0.433, 1.247, 6.011], [5.031, 0.62, 5.964], [8.786, 10.09, 6.401], [9.777, 10.168, 14.396], [5.26, 8.34, 10.427], [3.882, 8.475, 12.506], [1.553, 7.498, 8.905], [9.752, 8.802, 6.138], [9.444, 0.815, 5.549], [1.853, 4.984, 5.572], [2.551, 5.599, 12.059], [9.819, 7.074, 10.706], [3.84, 7.81, 11.012], [0.645, 0.489, 13.988], [1.73, 4.386, 11.324], [7.534, 0.159, 12.187], [6.144, 2.694, 10.095], [0.121, 3.906, 9.142], [8.699, 10.322, 8.016], [7.531, 8.205, 9.086], [6.618, 4.16, 12.548], [3.963, 10.18, 14.68], [0.625, 6.639, 9.85], [1.56, 2.018, 9.827], [2.088, 3.343, 7.506], [10.196, 2.871, 13.059], [8.49, 9.469, 9.433], [4.798, 3.038, 9.249], [8.48, 3.534, 10.804], [7.193, 1.723, 12.288], [5.295, 6.881, 6.537], [8.197, 5.922, 18.254], [7.829, 0.548, 23.806], [7.5, 9.298, 21.993], [4.752, 5.741, 19.69], [8.057, 0.799, 17.293], [0.842, 7.497, 20.208], [10.269, 0.553, 23.755], [4.972, 9.305, 21.797], [8.85, 7.73, 19.753], [2.188, 4.13, 18.439], [1.138, 4.048, 22.282], [2.578, 4.047, 23.808], [5.019, 7.553, 23.755], [8.974, 5.799, 23.382], [8.982, 0.486, 19.105], [7.828, 4.048, 23.81], [2.251, 2.298, 21.994], [10.006, 2.354, 19.565], [4.576, 6.116, 16.419], [0.949, 2.444, 18.163], [7.369, 3.997, 18.367], [6.015, 0.528, 20.185], [2.579, 0.548, 23.808], [8.791, 2.646, 17.746], [3.349, 5.884, 18.227], [0.801, 0.612, 20.079], [7.501, 2.3, 21.994], [3.723, 5.798, 23.383], [3.724, 9.297, 23.382], [6.388, 4.05, 22.283], [5.608, 4.979, 17.797], [9.931, 5.828, 19.674], [10.119, 9.327, 19.613], [2.251, 9.298, 21.993], [6.213, 4.008, 20.098], [6.235, 7.432, 19.989], [1.648, 6.915, 12.319], [0.883, 4.063, 20.123], [1.986, 8.199, 14.477], [6.281, 2.173, 17.943], [5.583, 8.2, 15.066], [3.714, 7.521, 19.946], [4.954, 2.246, 19.628], [1.137, 0.549, 22.282], [8.974, 2.299, 23.383], [10.269, 4.054, 23.752], [10.223, 2.306, 21.798], [8.85, 4.047, 19.843], [7.829, 7.548, 23.807], [1.138, 7.549, 22.28], [8.974, 9.298, 23.382], [2.578, 7.547, 23.806], [10.222, 9.308, 21.796], [10.222, 5.807, 21.796], [4.497, 9.483, 19.755], [3.534, 2.35, 17.927], [5.959, 7.383, 17.378], [2.081, 7.542, 18.533], [2.251, 5.797, 21.993], [2.183, 0.804, 18.446], [6.388, 7.549, 22.282], [0.449, 5.636, 14.419], [6.388, 0.548, 22.281], [6.545, 0.175, 15.974], [7.501, 5.798, 21.996], [10.27, 7.554, 23.752], [2.625, 9.414, 18.97], [3.724, 2.298, 23.384], [4.973, 2.304, 21.799], [5.018, 4.053, 23.754], [5.019, 0.55, 23.754], [4.972, 5.807, 21.798], [1.913, 4.574, 14.772], [3.543, 0.838, 19.977], [9.125, 4.653, 13.148], [5.543, 2.783, 14.752], [4.994, 9.145, 13.662], [0.8, 5.756, 18.218], [2.365, 0.2, 16.515], [9.695, 6.862, 12.33], [2.776, 4.81, 16.241], [7.633, 9.078, 17.697], [9.262, 0.268, 15.811], [7.831, 4.319, 14.773], [3.624, 4.013, 19.885], [6.061, 9.068, 16.656], [4.709, 1.462, 16.156], [9.977, 8.54, 14.423], [7.422, 7.508, 18.64], [0.463, 8.803, 17.97], [0.601, 7.37, 13.698], [3.238, 7.874, 16.688], [2.711, 9.23, 15.651], [4.925, 9.886, 17.767], [3.022, 4.977, 13.482]]}, "structure_after_r2SCAN": {"cell_angstrom": [10.5, 10.5, 29.0], "elements": "O Si O Si O O O Si Si Si Si O O O O O O O Si O O O O O O O O Si Si O O O Si Si Si Si O O O O O Si O Si Si O O Si O O O Si Si Si O O Si O O O O O O O O O O Si Si O O Si O O O Hf Hf O O O O Hf Hf O O Hf O O O Hf Hf O Hf O O O O O O Hf Hf Hf O Hf Hf O O O O O O O O O Hf Hf Hf O O O O Hf Hf O O O Hf O O Hf O Hf Hf O Hf O O O O Hf O O O O Ge O Dy O Ge O O O O O O O O Ge Dy O Ge O Ge O Ge O O", "tags": "00011100100010000111001100100010110000110000111000011111110011111011111012211122112222122111112111222211121111111112222122222211112121212212222211111111111111111111111", "positions_angstrom": [[5.39, 8.342, 5.824], [2.246, 3.444, 5.907], [2.34, 6.485, 7.891], [1.022, 1.911, 13.455], [8.84, 5.842, 10.156], [6.328, 9.769, 12.478], [1.194, 2.421, 5.19], [0.856, 8.887, 6.406], [9.001, 4.382, 9.454], [4.861, 2.137, 6.522], [2.404, 6.354, 6.262], [0.125, 1.775, 7.515], [9.661, 8.591, 10.219], [1.341, 10.381, 5.968], [5.27, 7.155, 8.139], [6.27, 3.005, 6.534], [5.158, 4.375, 8.382], [3.784, 3.106, 10.446], [2.298, 2.798, 10.988], [5.56, 5.38, 14.519], [3.773, 2.955, 5.615], [7.704, 4.504, 8.418], [8.856, 10.292, 13.04], [3.79, 6.07, 11.009], [3.962, 6.274, 5.894], [1.108, 8.76, 8.003], [2.659, 8.173, 9.939], [6.443, 4.4, 7.387], [5.823, 9.786, 6.437], [7.312, 9.922, 5.848], [7.929, 10.46, 10.516], [1.628, 7.661, 5.667], [6.376, 4.056, 14.082], [7.087, 2.963, 11.314], [0.986, 2.712, 8.495], [5.941, 8.342, 8.995], [6.418, 5.698, 6.394], [5.719, 9.681, 8.066], [2.209, 1.906, 12.312], [1.639, 2.775, 14.716], [4.353, 1.982, 8.073], [0.433, 1.247, 6.011], [5.031, 0.62, 5.964], [8.786, 10.09, 6.401], [9.885, 10.071, 14.277], [5.242, 8.313, 10.403], [3.97, 8.234, 12.487], [1.553, 7.498, 8.905], [9.752, 8.802, 6.138], [9.444, 0.815, 5.549], [1.853, 4.984, 5.572], [2.572, 5.51, 11.925], [9.818, 7.026, 10.687], [3.84, 7.708, 10.954], [0.762, 0.352, 13.827], [1.703, 4.304, 11.243], [7.625, 0.141, 12.11], [6.184, 2.625, 10.032], [0.121, 3.906, 9.142], [8.699, 10.322, 8.016], [7.53, 8.205, 9.086], [6.735, 4.149, 12.39], [4.136, 10.084, 14.44], [0.592, 6.605, 9.78], [1.58, 1.973, 9.785], [2.088, 3.343, 7.506], [10.246, 2.728, 12.958], [8.521, 9.453, 9.415], [4.824, 3.023, 9.24], [8.554, 3.414, 10.711], [7.262, 1.696, 12.263], [5.295, 6.881, 6.537], [8.481, 5.882, 17.888], [8.141, 0.504, 23.466], [7.813, 9.254, 21.652], [5.052, 5.702, 19.372], [8.196, 0.764, 17.104], [1.124, 7.461, 19.877], [10.582, 0.508, 23.415], [5.284, 9.26, 21.456], [9.142, 7.675, 19.411], [2.473, 4.078, 18.141], [1.451, 4.004, 21.941], [2.89, 4.002, 23.468], [5.332, 7.508, 23.414], [9.287, 5.754, 23.041], [9.232, 0.441, 18.847], [8.141, 4.004, 23.47], [2.564, 2.254, 21.653], [10.266, 2.312, 19.244], [4.801, 6.102, 16.156], [1.21, 2.406, 17.862], [7.649, 3.975, 18.006], [6.324, 0.491, 19.821], [2.891, 0.503, 23.467], [9.041, 2.578, 17.452], [3.622, 5.847, 17.944], [1.073, 0.566, 19.76], [7.813, 2.255, 21.654], [4.036, 5.753, 23.042], [4.036, 9.252, 23.041], [6.701, 4.005, 21.942], [5.874, 4.934, 17.462], [10.219, 5.785, 19.344], [10.392, 9.286, 19.29], [2.563, 9.254, 21.653], [6.518, 3.962, 19.748], [6.551, 7.352, 19.685], [1.69, 6.829, 12.212], [1.166, 4.035, 19.797], [2.022, 8.164, 14.321], [6.522, 2.133, 17.581], [5.833, 8.1, 14.821], [4.015, 7.484, 19.626], [5.231, 2.21, 19.303], [1.45, 0.504, 21.942], [9.287, 2.254, 23.043], [10.582, 4.009, 23.411], [10.536, 2.261, 21.457], [9.136, 4.022, 19.492], [8.142, 7.504, 23.467], [1.451, 7.504, 21.939], [9.286, 9.254, 23.042], [2.891, 7.502, 23.465], [10.535, 9.263, 21.456], [10.535, 5.762, 21.456], [4.772, 9.45, 19.446], [3.796, 2.293, 17.638], [6.202, 7.339, 17.115], [2.363, 7.504, 18.237], [2.563, 5.752, 21.653], [2.443, 0.763, 18.177], [6.701, 7.504, 21.941], [0.545, 5.535, 14.314], [6.7, 0.503, 21.941], [6.763, 0.108, 15.646], [7.814, 5.753, 21.655], [10.582, 7.509, 23.412], [2.906, 9.375, 18.679], [4.036, 2.253, 23.043], [5.286, 2.259, 21.459], [5.331, 4.008, 23.414], [5.332, 0.505, 23.413], [5.285, 5.762, 21.458], [2.022, 4.476, 14.622], [3.831, 0.796, 19.686], [9.22, 4.537, 13.069], [5.547, 2.754, 14.471], [5.157, 9.018, 13.471], [1.075, 5.724, 17.892], [2.592, 0.189, 16.24], [9.741, 6.783, 12.301], [2.987, 4.723, 16.016], [7.888, 9.026, 17.402], [9.441, 0.243, 15.664], [7.892, 4.167, 14.663], [3.925, 3.969, 19.571], [6.323, 9.014, 16.364], [4.897, 1.349, 15.882], [10.017, 8.442, 14.34], [7.704, 7.45, 18.317], [0.757, 8.795, 17.644], [0.65, 7.282, 13.61], [3.474, 7.836, 16.387], [2.854, 9.19, 15.408], [5.186, 9.845, 17.458], [3.105, 4.869, 13.31]]}, "notes_on_the_results": {"known_limit": "Where our DFT code holds a lanthanide's 4f shell in the core, it uses pslibrary's PAW files with an added f projector. That projector was set by agreement with VASP, so a repeat in VASP isn't wholly independent. "}, "run_times": ["melt and quench of 2 cells with the learned potential PET-MAD, 64 runs (167 atoms): 2,056 to 4,812 s each on 4 vCPUs (AMD EPYC, Intel Xeon).", "r²SCAN relaxation in our DFT code, 127 runs (167 atoms): 103 to 2,742 s each on 16 vCPUs (AMD EPYC, Intel Xeon).", "HSE06 single point in our DFT code, 4 runs (167 atoms): 572 to 2,752 s each on 16 vCPUs (AMD EPYC, Intel Xeon)."]}